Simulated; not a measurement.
{"formula": "C4H9ClO2S", "space_group": "P2_1/c", "property": "band gap under pressure", "method": {"name": "r²SCAN+rVV10, from cells of slightly less and more volume with the shape and atoms relaxed, at 0 K", "program": "dft", "known_error": "In our tests of r²SCAN on nine mostly stiff crystals without moments, the gap's dE/d ln V was on average 1.0 eV from the measured one and its dE/dP 7 meV per GPa, though a soft crystal's error per GPa can be many times that."}, "notes": ["Its molecules, chains or layers are only weakly bound to one another, so the modulus, and any slope per GPa, is rough.", "The remaining notes are on the crystal's structure and ground state.", "In a crystal of molecules, the gap in r²SCAN+rVV10 was typically 35 to 45% narrower than by G₀W₀ in our tests."], "caution": "Some of these results are doubtful; see the notes after them.", "values": {"gap_slope_with_pressure_meV_per_GPa": -52.1, "gap_slope_with_log_volume_eV": 0.65, "least_direct_gap_slope_with_log_volume_eV": 0.63, "hydrostatic_bulk_modulus_GPa": 12.4}, "structure": {"cell": {"a": 6.951, "b": 7.272, "c": 14.291, "beta": 110.34}, "sites": [["C", "4e", 0.2219, 0.2372, 0.2576], ["C", "4e", 0.2126, 0.2189, 0.5611], ["C", "4e", 0.2289, 0.5824, 0.1772], ["C", "4e", 0.2771, 0.0882, 0.0481], ["H", "4e", 0.0568, 0.2393, 0.7255], ["H", "4e", 0.047, 0.2102, 0.5458], ["H", "4e", 0.0627, 0.5657, 0.1464], ["H", "4e", 0.2333, 0.5987, 0.4473], ["H", "4e", 0.2603, 0.0924, 0.256], ["H", "4e", 0.2871, 0.2098, 0.8334], ["H", "4e", 0.2554, 0.1233, 0.5122], ["H", "4e", 0.2785, 0.6387, 0.2526], ["H", "4e", 0.2853, 0.6668, 0.129], ["O", "4e", 0.1887, 0.0324, 0.9553], ["O", "4e", 0.3937, 0.5029, 0.6154], ["S", "4e", 0.3456, 0.1396, 0.6859], ["Cl", "4e", 0.2805, 0.6534, 0.919]], "relaxed_in": "r²SCAN+rVV10", "starting_structure": "a measured one from the Crystallography Open Database"}, "ground_state": {"method": "r²SCAN+rVV10", "program": "dft", "energy_above_hull_meV_per_atom": 104, "band_gap_eV": 5.03, "magnetic_order": "none"}, "notes_on_the_results": {"notes": ["With 2% less and more volume (steps of 0.02 in ln V), and the shape and atoms relaxed, the pressure changes by +0.26 and −0.23 GPa, which is a bulk modulus of 12.4 GPa. Each 1% of volume changes a by 0.28%, b by 0.32% and c by 0.20%, and the angles too.", "The r²SCAN+rVV10 gap changes by −13 meV when squeezed and by +13 meV when stretched, so dE/d ln V is 0.65 eV and dE/dP is −52.1 meV per GPa.", "The least direct gap changes by −12 meV when squeezed and by +13 meV when stretched, so its dE/d ln V is 0.63 eV and its dE/dP is −50.7 meV per GPa.", "A slope of under 1 eV in the volume is within the method's error, so even its sign is unsure."]}, "run_times": {"this_property": ["r²SCAN+rVV10 relaxation in a fixed cell, 9 runs (68 atoms, 75 k-points): from 45 s (1 step) to 2.8 min (7 steps) on 16 vCPUs (Intel Xeon), summing to 12 min.", "r²SCAN+rVV10 single point with band energies, 3 runs (68 atoms, 18 k-points, bands at 41 k-points): 21 to 32 s each on 16 vCPUs (Intel Xeon), summing to 76 s.", "Together these used 3.5 vCPU-hours."]}}